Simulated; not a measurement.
{"title": "First ligand exchange, on α-cristobalite SiO₂(101) with 4.9 NH₂ per nm²: SiH₃(NiPr₂) binds at N–H and loses NiPr₂ as HNiPr₂", "sort": "first ligand exchange", "process": "Steps of this sort occur in a precursor's half-cycle of atomic layer deposition. These molecules and this surface are one of many combinations that were calculated for comparison, and need not be a working process.", "equation": "N–H* + SiH₃(NiPr₂) → N–SiH₃* + HNiPr₂", "notation": "A star marks what is bound to the surface. NiPr₂ is diisopropylamido.", "surface": "α-cristobalite SiO₂(101) with 4.9 NH₂ per nm²", "molecules": ["SiH₃(NiPr₂), (diisopropylamino)silane (DIPAS)", "HNiPr₂, diisopropylamine"], "series": [{"series": "on several surfaces: SiH₃(NiPr₂) binds at X–H and loses NiPr₂ as HNiPr₂", "what_changes": "the surface", "here": "α-cristobalite SiO₂(101) with 4.9 NH₂ per nm²"}], "method": {"slab": "The slab was cut from the bulk crystal, with two sheets of tetrahedra. Its lowest layers are held at the bulk's places, and their cut bonds are capped with H. Its top was annealed with the learned potential PET-MAD-S 1.6, and r²SCAN+rVV10 then chose among several forms. The cell has r²SCAN+rVV10's own lattice constants. Its top sheet keeps the crystal's tilts. In r²SCAN+rVV10 another pattern of tilts is lower, by 9 meV for each NH₂. For this record DFT relaxed all but the 40 held atoms of the slab's 120 (Si₃₂N₈H₂₄O₅₆), in a periodic cell of 12.86 by 12.86 Å at 99° (1.63 nm²) that is 27.5 Å high. Any DFT that went into making the slab beforehand, as for its lattice constants, was done in our DFT code, another plane-wave PAW code.", "dft": "Plane-wave PAW DFT in VASP 6.6.1, with a cutoff of 500 eV, the Γ point alone, Gaussian smearing of 0.01 eV and a dipole correction. Each gas is one molecule in a box, at the same cutoff. The PAW datasets are VASP's C_GW_new, H_GW, N_GW_new, O_GW_new and Si, whose projectors are applied in real space on slabs. Structures were converged on r²SCAN+rVV10's own forces, to 0.03 eV/Å unless a doubt says otherwise, by our optimiser, in which a learned potential only chooses the next point. Each energy is then a single point from a fresh start, with its total moment held at a whole number. Where a closed shell on a slab had orbitals that polarise easily, or a narrow gap, a start with opposed moments was tried too, and a triplet if that won, if the gap was narrow or, in r²SCAN+rVV10, if one atom had filled and empty levels close together. A molecule with a small gap was tried at other total moments. Other methods began from r²SCAN+rVV10's moments, and on a slab kept an open shell's total. The lowest state is given, and that search can miss a lower one. The values in HSE06-D3(BJ), rev-vdW-DF2 and RPBE are such single points on r²SCAN+rVV10's structures, and not those methods' own minima or saddles. RPBE has no dispersion term, so can put a state that dispersion binds, as it does a large adsorbed molecule, far too high. Short launches in RPBE start each run, seed its spins, and print the charges of r²SCAN+rVV10's orbitals, which they then hold still. Their energies and forces, of which VASP can warn, aren't used.", "search": "Paths were searched with the potential PET-MAD (PET-MAD-S 1.6, learned from r²SCAN without spin), with D3(BJ) added. From 4 choices of reacting atoms it relaxed 224 poses with the bonds half made, tried to climb from 32 of them to saddles, and drove the bonds from 20 other starts, and found 49 paths, repeats included. The choices were of these sorts: at an NH₂ bonded to one Si, with that group's own hydrogen; at an NH₂ bonded to one Si, whose proton is passed on by an NH₂ bonded to one Si. A second learned potential made 167 further searches for saddles and relaxed 200 poses of the adsorbed gas. 9 of the lowest paths were then tried in DFT. The record gives one that runs downhill from the gas if there is one, and otherwise the lowest, preferring those without side reactions. Each saddle has a negative curvature in DFT, and was followed down on both sides. A lower path, or another reaction altogether, may exist. Any barrier between the gas and the path's start wasn't searched for in DFT.", "clusters": "A value “on a cluster” is the slab's in HSE06-D3(BJ), plus the named method's less HSE06-D3(BJ)'s on C6H22N2Si2, which is cut from each structure around the reacting atoms, with H on its 3 cut bonds. A gas is its own cluster. Those runs are PySCF's, all-electron and scalar-relativistic (X2C), with density fitting and no counterpoise correction. The functionals are in x2c-TZVPPall with added diffuse functions, and the VV10 and rVV10 terms are evaluated on densities that were converged without them. CCSD(T) is on restricted Hartree–Fock orbitals in x2c-TZVPPall, with a frozen core, and without the empty natural orbitals that MP2 and HSE06 hardly fill. MP2 adds those orbitals and the step to x2c-QZVPPall with diffuse functions, without extrapolating. Whatever the cluster leaves out, such as most of a molecule's binding by dispersion, stays the hybrid's. As a test of the cut, the change from r²SCAN+rVV10 to HSE06-D3(BJ) in the barrier differs by 0.03 eV between cluster and slab, or 2% of that value. In six other cases, ωB97M-V's values on a cluster lay a mean 0.07 eV (6%) from its values on the whole slab in our DFT code, mostly binding more, and 0.19 eV (25%) for one adsorption.", "zero_point_terms": "They are harmonic, from the vibrations of 13 atoms at and around the reacting bonds, with all the others held. Each is for r²SCAN+rVV10's own states, and needn't suit a method whose value is between others. None is given for a value whose free molecule isn't wholly among those atoms. DFT's are from central differences of 0.03 Å, which soften the turning of an X–H, so that a free H₂'s or HF's reads up to about 200i cm⁻¹. "}, "known_errors": ["This sort of step missed our check against measurements. Against 4 measured apparent activation energies, of silanes with silica's OH and of water with Al–CH₃, with zero-point terms added, r²SCAN+rVV10 was off by 0.27 eV on average (31% of their mean size), and too low in 2. On the same structures the error was 0.26 eV (30%) in HSE06-D3(BJ), 0.28 eV (33%) in rev-vdW-DF2, 0.48 eV (56%) in RPBE. Of 5 differences over 0.3 eV between those cases, r²SCAN+rVV10 had the right sign in 3, and was off by 0.45 eV (55%) on average. One reference was measured in supercritical CO₂, and one is our slope through two measured rates. No barrier of a metal precursor, or on a nitride, was checked. As a rough test of energies, one molecule's ligand exchanges in r²SCAN+rVV10 released this share of a whole cycle's measured heat, which includes the film's condensation: 72% for Al₂O₃. These checks, and any counts of repeated searches, are from calculations in our DFT code, another code. On our DFT code's structures for 81 cases, VASP's barriers and energies differed from that code's by a mean 0.016 eV in r²SCAN+rVV10 (1.4% of their mean size), by 0.009 eV or less in HSE06-D3(BJ) and RPBE (under 1%), and by 0.031 eV in rev-vdW-DF2 (3%). In the 38 quickest of 64 cases that were repeated whole, r²SCAN+rVV10's values differed by a median 0.013 eV (1%). But three of those searches ended with another path or site, and had values up to fourfold, or 1.5 eV, apart.", "In 97 random steps of this kind, searched with one potential, a second search with twice the tries found a path more than 0.1 eV lower, or one with no barrier, in 16, where barriers averaged 0.9 eV. Three slower ones hadn't ended, and neither search can find a mechanism that wasn't among its routes.", "In our DFT code, a finer k-mesh moved barriers and reaction energies by under 0.01 eV on average (under 1%), and by 0.17 eV at most.", "Energies are electronic ones, extrapolated to no smearing, with no zero-point, thermal or entropy terms and no spin–orbit coupling. They hold for this slab and coverage, and the slab's size wasn't varied for this case."], "reacting_bonds": {"site_and_mechanism": "at an NH₂ bonded to one Si, with that group's own hydrogen", "bonds_to_form": ["H120–N128", "Si121–N112"], "bonds_to_break": ["N112–H120"], "bonds_free_to_break_or_stay": ["Si121–N128"]}, "outcome": "One saddle was found on the path.", "values": [{"quantity": "barrier", "definition": "The energy of the saddle less that of the adsorbed complex. The path itself starts 0.04 eV above the latter, and no barrier between those two was calculated.", "eV": {"r²SCAN+rVV10": 1.29, "CCSD(T) on a cluster": 1.43, "HSE06-D3(BJ)": 1.31, "rev-vdW-DF2": 1.23, "RPBE": 1.27, "ωB97M-V on a cluster": 1.42}, "agreement": "The slab's 3 methods with dispersion span 0.08 eV, or 6% of r²SCAN+rVV10's value.", "zero_point_term_to_add_eV": {"r²SCAN+rVV10": -0.07}}, {"quantity": "saddle's energy from the gas", "definition": "The energy of the saddle less that of the reactants apart. It's negative where the saddle lies below the gas's level.", "eV": {"r²SCAN+rVV10": 0.63, "CCSD(T) on a cluster": 0.74, "HSE06-D3(BJ)": 0.61, "rev-vdW-DF2": 0.62, "RPBE": 1.76, "ωB97M-V on a cluster": 0.73}, "agreement": "The slab's 3 methods with dispersion agree on the sign, and span 0.02 eV, or 3% of r²SCAN+rVV10's value. RPBE, without dispersion, has the same sign as r²SCAN+rVV10."}, {"quantity": "reverse barrier", "definition": "The energy of the saddle less that of the path's end.", "eV": {"r²SCAN+rVV10": 1.21, "CCSD(T) on a cluster": 1.4, "HSE06-D3(BJ)": 1.28, "rev-vdW-DF2": 1.14, "RPBE": 1.44, "ωB97M-V on a cluster": 1.39}, "agreement": "The slab's 3 methods with dispersion span 0.14 eV, or 12% of r²SCAN+rVV10's value.", "zero_point_term_to_add_eV": {"r²SCAN+rVV10": -0.11}}, {"quantity": "largest rise", "definition": "Each method's own largest rise from one state to a later one, between the reactants and the products, among the states that it calculated. In r²SCAN+rVV10 it's from the adsorbed complex to the saddle.", "eV": {"r²SCAN+rVV10": 1.29, "CCSD(T) on a cluster": 1.43, "HSE06-D3(BJ)": 1.31, "rev-vdW-DF2": 1.23, "RPBE": 1.76, "ωB97M-V on a cluster": 1.42}, "agreement": "The slab's 3 methods with dispersion span 0.08 eV, or 6% of r²SCAN+rVV10's value.", "zero_point_term_to_add_eV": {"r²SCAN+rVV10": -0.07}}, {"quantity": "adsorption energy", "definition": "The energy of the adsorbed complex less that of the reactants apart. It's negative where the gas binds, before it reacts. Only places near the reacting sites were searched.", "eV": {"r²SCAN+rVV10": -0.66, "CCSD(T) on a cluster": -0.69, "HSE06-D3(BJ)": -0.69, "rev-vdW-DF2": -0.61, "RPBE": 0.49, "ωB97M-V on a cluster": -0.69}, "agreement": "The slab's 3 methods with dispersion agree on the sign, and span 0.08 eV, or 12% of r²SCAN+rVV10's value. RPBE, without dispersion, has the opposite sign to r²SCAN+rVV10."}, {"quantity": "reaction energy", "definition": "The energy of the products apart less that of the reactants apart. It's negative where the step releases energy. The surface after was relaxed from this path's end, and may not be in its lowest form.", "eV": {"r²SCAN+rVV10": -0.37, "CCSD(T) on a cluster": -0.42, "HSE06-D3(BJ)": -0.41, "rev-vdW-DF2": -0.33, "RPBE": -0.3, "ωB97M-V on a cluster": -0.4}, "agreement": "The slab's 3 methods with dispersion agree on the sign, and span 0.08 eV, or 22% of r²SCAN+rVV10's value. RPBE, without dispersion, has the same sign as r²SCAN+rVV10."}, {"quantity": "reaction energy before anything leaves", "definition": "The energy of the path's end less that of the reactants apart.", "eV": {"r²SCAN+rVV10": -0.59, "CCSD(T) on a cluster": -0.66, "HSE06-D3(BJ)": -0.67, "rev-vdW-DF2": -0.52, "RPBE": 0.31, "ωB97M-V on a cluster": -0.66}, "agreement": "The slab's 3 methods with dispersion agree on the sign, and span 0.15 eV, or 25% of r²SCAN+rVV10's value. RPBE, without dispersion, has the opposite sign to r²SCAN+rVV10."}, {"quantity": "desorption energy of what leaves", "definition": "The energy of the products apart less that of the path's end. It includes the surface's relaxation afterwards, and no barrier to it was searched for.", "eV": {"r²SCAN+rVV10": 0.22, "CCSD(T) on a cluster": 0.24, "HSE06-D3(BJ)": 0.26, "rev-vdW-DF2": 0.19, "RPBE": -0.61, "ωB97M-V on a cluster": 0.26}, "agreement": "The slab's 3 methods with dispersion agree on the sign, and span 0.07 eV, or 32% of r²SCAN+rVV10's value. RPBE, without dispersion, has the opposite sign to r²SCAN+rVV10."}], "rate_constants": {"about": "log₁₀ of rates in s⁻¹ over one saddle at one site, by harmonic transition-state theory. Each takes its method's energies, and r²SCAN+rVV10's quantum vibrations of the atoms that the zero-point terms cover, with those under 50 cm⁻¹ raised to that. The spread is that of the methods with dispersion. It isn't the whole error, since tunnelling, other paths, anharmonic motion and the other atoms' entropy are left out. None is given where a barrier is too low for the theory, or from a molecule that the method binds by under 3kT. They haven't been checked against measurements, and aren't rates of growth or etching.", "tables": [{"of": "From the adsorbed complex over the saddle. The molecule can desorb instead, so this doesn't rank gases by how readily they react.", "rates": [{"celsius": 100, "log10_per_second": {"r²SCAN+rVV10": -4.4, "CCSD(T) on a cluster": -6.3, "HSE06-D3(BJ)": -4.7, "rev-vdW-DF2": -3.6, "RPBE": null, "ωB97M-V on a cluster": -6.2}, "spread_in_decades": 2.7}, {"celsius": 200, "log10_per_second": {"r²SCAN+rVV10": -1.0, "CCSD(T) on a cluster": -2.5, "HSE06-D3(BJ)": -1.2, "rev-vdW-DF2": -0.4, "RPBE": null, "ωB97M-V on a cluster": -2.4}, "spread_in_decades": 2.1}, {"celsius": 300, "log10_per_second": {"r²SCAN+rVV10": 1.2, "CCSD(T) on a cluster": 0.0, "HSE06-D3(BJ)": 1.1, "rev-vdW-DF2": 1.7, "RPBE": null, "ωB97M-V on a cluster": 0.1}, "spread_in_decades": 1.7}, {"celsius": 400, "log10_per_second": {"r²SCAN+rVV10": 2.8, "CCSD(T) on a cluster": 1.8, "HSE06-D3(BJ)": 2.7, "rev-vdW-DF2": 3.2, "RPBE": null, "ωB97M-V on a cluster": 1.8}, "spread_in_decades": 1.4}]}, {"of": "Backwards from the path's end over the saddle. The molecule can desorb instead, so this doesn't rank gases by how readily they react.", "rates": [{"celsius": 100, "log10_per_second": {"r²SCAN+rVV10": -2.8, "CCSD(T) on a cluster": -5.4, "HSE06-D3(BJ)": -3.8, "rev-vdW-DF2": -1.9, "RPBE": null, "ωB97M-V on a cluster": -5.2}, "spread_in_decades": 3.5}, {"celsius": 200, "log10_per_second": {"r²SCAN+rVV10": 0.4, "CCSD(T) on a cluster": -1.7, "HSE06-D3(BJ)": -0.4, "rev-vdW-DF2": 1.1, "RPBE": null, "ωB97M-V on a cluster": -1.5}, "spread_in_decades": 2.8}, {"celsius": 300, "log10_per_second": {"r²SCAN+rVV10": 2.4, "CCSD(T) on a cluster": 0.8, "HSE06-D3(BJ)": 1.8, "rev-vdW-DF2": 3.0, "RPBE": null, "ωB97M-V on a cluster": 0.9}, "spread_in_decades": 2.2}, {"celsius": 400, "log10_per_second": {"r²SCAN+rVV10": 3.9, "CCSD(T) on a cluster": 2.5, "HSE06-D3(BJ)": 3.4, "rev-vdW-DF2": 4.4, "RPBE": null, "ωB97M-V on a cluster": 2.6}, "spread_in_decades": 1.9}]}]}, "notes": ["A separate search over sites and conformers found no product of this equation alone that lies more than 0.05 eV below this path's.", "HSE06-D3(BJ)'s exact exchange is on VASP's coarser grid (PRECFOCK = Fast). "], "states": {"about": "All of these are r²SCAN+rVV10's, unless a key names another method. An atom's number is its place in the cell, and a bonded neighbour is any atom within about 1.3 times the sum of the covalent radii, which at a saddle can be a mere contact. Energies count from the surface before the step, with any arriving gas far away. An imaginary wavenumber is from DFT's curvature along a direction that the optimiser's model gave, so its size is roughly a lower limit. Stiff vibrations are the harmonic ones above 1300 cm⁻¹, of the atoms around the reacting bonds alone. A slab's gap and edges are those of the whole thin slab at its k-points, surface states and underside included, so they aren't the material's own. Where a molecule has no bound empty level, its LUMO is a state of its box. The dipole is the whole cell's, and is positive where its positive end is on top. Bader's charges are from VASP's smooth valence density, in basins that critic2 found, and in tests lay up to 0.23 e from those of our DFT code (about 6% of Si's, and 10% of H's). ", "in_order": [{"state": "the surface before the step", "is": "a minimum", "lengths_Å": {"N112–H120": 1.01}, "stiff_vibrations_per_cm": [1560, 3466, 3613], "bonded_neighbours_Å": {"N112": "H120 1.01, H116 1.02, Si84 1.71", "H120": "N112 1.01"}, "bader_charges_e": {"N112": -1.68, "H120": 0.44}, "gap_eV": {"r²SCAN+rVV10": 5.43, "HSE06-D3(BJ)": 6.01}, "band_edges_from_the_vacuum_eV": {"r²SCAN+rVV10": {"highest_filled": -5.93, "lowest_empty": -0.5}, "HSE06-D3(BJ)": {"highest_filled": -6.71, "lowest_empty": -0.71}}, "dipole_e_Å": 1.29}, {"state": "the arriving gas", "is": "a molecule of SiC₆H₁₇N", "lengths_Å": {"Si121–N128": 1.72}, "stiff_vibrations_per_cm": [1367, 1401, 2144, 2209, 2221, 2992, 3025], "bonded_neighbours_Å": {"Si121": "H123 1.48, H124 1.48, H122 1.49, N128 1.72", "N128": "C126 1.47, C129 1.47, Si121 1.72"}, "bader_charges_e": {"Si121": 2.74, "N128": -1.56}, "homo_lumo_gap_eV": {"r²SCAN+rVV10": 4.94, "HSE06-D3(BJ)": 5.33}}, {"state": "the adsorbed complex", "is": "a minimum off the path, the lowest that was found with the gas whole, which may lie at another site", "energy_eV": -0.66, "lengths_Å": {"Si121–N128": 1.73, "N128–H119": 2.27, "Si121–H119": 2.79}, "bonded_neighbours_Å": {"H119": "N111 1.02", "Si121": "H123 1.48, H124 1.48, H122 1.49, N128 1.73", "N128": "C126 1.48, C129 1.48, Si121 1.73"}, "bader_charges_e": {"H119": 0.48, "Si121": 2.71, "N128": -1.52, "sum over the atoms from the gas": 0.01}, "gap_eV": {"r²SCAN+rVV10": 4.63, "HSE06-D3(BJ)": 5.14}, "dipole_e_Å": 1.11}, {"state": "the path's start", "is": "a minimum", "energy_eV": -0.62, "lengths_Å": {"H120–N128": 2.24, "Si121–N112": 3.61, "N112–H120": 1.02, "Si121–N128": 1.73}}, {"state": "the saddle", "is": "a saddle", "energy_eV": 0.63, "lengths_Å": {"H120–N128": 1.19, "Si121–N112": 2.26, "N112–H120": 1.41, "Si121–N128": 1.86}, "angles_deg": {"N112–H120–N128": 141, "Si121–N128–H120": 82, "H120–N112–Si121": 64, "N128–Si121–N112": 72}, "imaginary_wavenumber_per_cm": 857, "bonded_neighbours_Å": {"N112": "H116 1.02, Si84 1.69, Si121 2.26", "H120": "N128 1.19", "Si121": "H124 1.48, H123 1.48, H122 1.52, N128 1.86, N112 2.26", "N128": "H120 1.19, C129 1.49, C126 1.50, Si121 1.86"}, "bader_charges_e": {"N112": -1.84, "H120": 0.52, "Si121": 2.69, "N128": -1.4}, "gap_eV": {"r²SCAN+rVV10": 4.46, "HSE06-D3(BJ)": 4.84}, "dipole_e_Å": 1.38}, {"state": "the path's end", "is": "a minimum", "energy_eV": -0.59, "lengths_Å": {"H120–N128": 1.02, "Si121–N112": 1.74, "N112–H120": 3.04, "Si121–N128": 3.33}, "bonded_neighbours_Å": {"N112": "H116 1.03, Si84 1.71, Si121 1.74", "H120": "N128 1.02", "Si121": "H122 1.48, H123 1.48, H124 1.50, N112 1.74", "N128": "H120 1.02, C129 1.46, C126 1.47"}, "bader_charges_e": {"N112": -2.01, "H120": 0.42, "Si121": 2.72, "N128": -1.15}, "gap_eV": {"r²SCAN+rVV10": 4.37, "HSE06-D3(BJ)": 4.98}, "dipole_e_Å": 0.96}, {"state": "the surface after the step", "is": "a minimum", "lengths_Å": {"Si121–N112": 1.72}, "stiff_vibrations_per_cm": [2177, 2191, 2237, 3406], "bonded_neighbours_Å": {"N112": "H116 1.02, Si84 1.70, Si121 1.72", "Si121": "H122 1.48, H123 1.49, H124 1.49, N112 1.72"}, "bader_charges_e": {"N112": -2.04, "Si121": 2.72}, "gap_eV": {"r²SCAN+rVV10": 5.48, "HSE06-D3(BJ)": 6.06}, "band_edges_from_the_vacuum_eV": {"r²SCAN+rVV10": {"highest_filled": -6.15, "lowest_empty": -0.67}, "HSE06-D3(BJ)": {"highest_filled": -6.87, "lowest_empty": -0.81}}, "dipole_e_Å": 1.06}, {"state": "the leaving gas", "is": "a molecule of C₆H₁₅N", "lengths_Å": {"H120–N128": 1.02}, "stiff_vibrations_per_cm": [1304, 1332, 1342, 1487, 2901, 3011, 3452], "bonded_neighbours_Å": {"H120": "N128 1.02", "N128": "H120 1.02, C129 1.46, C126 1.46"}, "bader_charges_e": {"H120": 0.39, "N128": -1.16}, "homo_lumo_gap_eV": {"r²SCAN+rVV10": 5.01, "HSE06-D3(BJ)": 5.45}}]}, "structures": {"about": "Positions in Å of the reacting groups and the atoms that hold them, with the vacuum along +z. The slab is periodic in its plane, so two bonded atoms may be printed a cell apart. The minima and saddles are r²SCAN+rVV10's.", "the path's start": "Si84 -0.30 5.90 12.78; N112 -0.56 5.16 14.30; H116 -1.55 5.00 14.49; H120 -0.12 5.61 15.10; Si121 -0.26 8.26 16.12; H122 0.01 9.58 16.78; H123 -1.65 7.89 16.46; H124 -0.12 8.48 14.66; C125 2.73 5.68 15.71; C126 2.20 7.06 16.10; C127 3.13 7.78 17.08; N128 0.81 6.99 16.60; C129 0.61 6.28 17.88; C130 0.26 7.22 19.03; C131 -0.43 5.17 17.74; H132 2.79 5.02 16.58; H133 2.11 5.21 14.95; H134 3.75 5.76 15.30; H135 2.16 7.66 15.18; H136 3.22 7.22 18.02; H137 2.75 8.78 17.31; H138 4.14 7.89 16.67; H139 1.56 5.80 18.12; H140 -0.72 7.68 18.88; H141 1.00 8.01 19.13; H142 0.21 6.67 19.98; H143 -0.12 4.44 16.98; H144 -0.57 4.65 18.69; H145 -1.40 5.58 17.44", "the saddle": "Si84 -0.29 5.93 12.84; N112 -0.54 5.38 14.42; H116 -1.43 4.90 14.52; H120 0.48 5.29 15.39; Si121 -0.56 6.98 16.02; H122 -0.35 7.92 17.20; H123 -1.87 6.39 16.39; H124 -0.43 7.96 14.92; C125 3.14 5.40 15.43; C126 2.22 6.48 15.97; C127 2.84 7.29 17.10; N128 0.90 5.86 16.34; C129 0.92 4.98 17.55; C130 0.39 5.66 18.81; C131 0.14 3.71 17.24; H132 3.36 4.64 16.18; H133 2.69 4.92 14.56; H134 4.10 5.82 15.11; H135 1.99 7.16 15.14; H136 3.17 6.65 17.92; H137 2.14 8.03 17.49; H138 3.72 7.82 16.73; H139 1.96 4.71 17.72; H140 -0.67 5.89 18.72; H141 0.92 6.59 19.04; H142 0.52 4.98 19.66; H143 0.56 3.19 16.38; H144 0.18 3.03 18.10; H145 -0.91 3.93 17.03", "the path's end": "Si84 -0.28 5.95 12.82; N112 -0.61 5.36 14.40; H116 -1.52 4.89 14.37; H120 2.08 4.43 15.47; Si121 -0.53 6.39 15.79; H122 0.67 7.24 15.73; H123 -0.59 5.60 17.04; H124 -1.71 7.31 15.84; C125 4.85 5.11 16.07; C126 3.47 5.76 16.12; C127 3.46 6.94 17.10; N128 2.35 4.84 16.36; C129 2.51 3.74 17.32; C130 2.68 4.25 18.75; C131 1.26 2.87 17.23; H132 5.14 4.70 17.04; H133 4.89 4.31 15.32; H134 5.62 5.84 15.79; H135 3.25 6.17 15.13; H136 3.79 6.65 18.10; H137 2.46 7.36 17.18; H138 4.14 7.73 16.76; H139 3.39 3.11 17.09; H140 1.88 4.96 18.99; H141 3.64 4.74 18.91; H142 2.61 3.41 19.45; H143 1.09 2.54 16.20; H144 1.37 1.98 17.86; H145 0.39 3.43 17.56"}, "run_times": ["search for the step's paths with the learned potential PET-MAD and D3(BJ) (145 atoms): 3,803 s on 16 vCPUs (AMD EPYC).", "first guesses at the step's saddles with the learned potential PET-MAD and D3(BJ) (145 atoms): 486 s on 16 vCPUs (AMD EPYC).", "searches for saddles and their ends with a learned potential, and not DFT, 3 runs (145 atoms): 33 to 164 s each on one shared H100.", "relaxations with a learned potential, and not DFT, 2 runs (123 to 145 atoms): 22 to 53 s each on one shared H100.", "checks of the proposed structures with the learned potential PET-MAD and D3(BJ), 2 runs (145 atoms): 123 to 329 s each on 8 vCPUs (AMD EPYC, Intel Xeon).", "search for the lowest product with the learned potential PET-MAD and D3(BJ) (145 atoms): 680 s on 16 vCPUs (AMD EPYC).", "single points of a molecule or a capped cluster in HSE06-D3(BJ), ωB97M-V, r²SCAN+rVV10, in a triple-zeta basis, in PySCF, 7 runs (7 to 32 atoms): 23 to 278 s each on 8 vCPUs (AMD EPYC).", "CCSD(T) of a molecule or a capped cluster in a triple-zeta basis, with MP2 in a quadruple-zeta one, in PySCF, 3 runs (7 to 22 atoms): 14 to 279 s each on 8 vCPUs (AMD EPYC, Intel Xeon).", "CCSD(T) of a molecule or a capped cluster in a triple-zeta basis, with MP2 in a quadruple-zeta one, in PySCF, 4 runs (25 to 32 atoms): 597 to 5,811 s each on 16 vCPUs (AMD EPYC)."]}